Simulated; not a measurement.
{"material": "amorphous SiO₂/largely crystalline HfO₂ with an oxide layer of 75% Mg and 25% Sr", "family": "dipole layers between amorphous silica and largely crystalline hafnia", "design": {"dopant": "Sr", "codopant": "Mg", "share": 75}, "added_cations_1e14_per_cm2": {"Mg": 5.44, "Sr": 1.81}, "method": "Learned potentials made this structure. NEP89 quenched the two films, and PET-MAD relaxed them, and then, with every mass set to 25 u, melted the middle of the stack at 5000 K, held it at 3200 K for 4.5 ps, cooled it to 1400 K in 9 ps and then to 100 K, and relaxed it. r²SCAN at 500 eV (PAW, Γ point, dipole correction) then relaxed it for up to 12 steps, towards 0.12 eV/Å. Atoms tagged 0 stayed where the potentials put them, and those tagged 2 moved as one body. The undoped stacks' and crystalline oxides' values were calculated beforehand in the DFT code, with the same PAW files. A threshold shift is the vacuum step of a blank, which is the same stack with a layer of HfO₂, less this stack's.", "check_against_measurements": "This method missed its check: for six elements, differences between mean shifts were 0.32 V off, where 0.25 was allowed and predicting no change gives 0.44. That supports a large change's direction, and not its size. The other quantities are unchecked. Measured with Sr alone, in other stacks: the most negative of five caps of unknown dose (Kirsch et al., Applied Physics Letters, 2008), whose shifts were 0.25 to 0.6 V in size (Sivasubramani et al., VLSI Symposium 2007).", "limits": "There is no silicon channel, gate metal or fixed charge, and the layer was put at the interface by hand. The potentials have no explicit long-range electrostatics. PET-MAD's energies favour large dipoles more than r²SCAN's do, so it probably exaggerates differences between layers. The slab's free faces can set its gap. The melt's height is fixed by an assumed volume for each oxide, which the added thickness mostly repeats.", "note": "This is one small glass. Its step scatters from glass to glass by 0.6 to 1.2 V, depending on the layer, so only the mean of many is a prediction. A state's shares are as the DFT code divides it among the atoms, and another division would give other shares.", "zero_of_the_shifts": "The blank only adds HfO₂ to HfO₂, which should shift nothing, yet its vacuum step lies 0.26 ± 0.05 V from that of the stack with no layer, for an unknown cause. So the zero of these shifts is unsure by about that much, and those from the blank were mostly more negative than the measured ones.", "threshold_shift_of_all_cells_V": {"mean": -0.595, "standard_error": 0.08, "cells": 128, "mean_from_the_stack_with_no_layer": -0.33}, "r2SCAN": {"vacuum_step_hafnia_less_silica_eV": -1.077, "slab_gap_eV": 3.839, "highest_filled_state_shares": {"Si": 0.04, "O": 0.95, "Hf": 0.0, "Mg": 0.01, "Sr": 0.0}, "lowest_empty_state_shares": {"Si": 0.01, "O": 0.43, "Hf": 0.53, "Mg": 0.01, "Sr": 0.01}, "threshold_shift_V": -0.84, "largest_force_left_eV_per_angstrom": 0.061, "dopants": {"Mg": {"effective_coordination_number": 4.05, "oxygen_bond_angstrom": 1.981, "share_of_its_oxygens_on_Si": 0.52, "share_of_its_oxygens_on_Hf": 0.62}, "Sr": {"effective_coordination_number": 5.33, "oxygen_bond_angstrom": 2.577, "share_of_its_oxygens_on_Si": 0.5, "share_of_its_oxygens_on_Hf": 0.5}}, "Si_O_Si_bridges": 41, "oxygens_on_one_Si": 14, "O_O_bonds": 0}, "structure_from_the_learned_potentials": {"cell_angstrom": [10.5, 10.5, 28.0], "elements": "Si Si O O Si O Si O O O O O Si O O O Si O O O O Si O O Si O O O O O Si O O O O O O Si O O Si O O O Si O O O O O O Si O Si O O O Si O Si Si O Si Si Si Si Si O Si O Si O O O O Hf O Hf O O Hf O O Hf Hf Hf O Hf Hf O Hf O O O O O O O O Hf Hf O O O Hf Hf O Hf O O O O O Hf O O Hf Hf O O O Hf O O O O O Hf O O O Hf Hf O O O O Hf Hf Hf O O O O Mg O Mg Mg Mg Mg Sr O Mg O O O Sr O O O", "tags": "1110110010101001010011110011100110001110111001110010000001111010000001102221222211111211211112222121222122122211211222111121112111222122112121211111111111111111", "positions_angstrom": [[0.584, 8.099, 10.571], [1.837, 5.145, 10.177], [9.652, 7.781, 9.847], [8.092, 8.083, 7.667], [0.252, 2.992, 8.944], [4.382, 9.075, 13.205], [3.524, 4.917, 7.692], [3.116, 3.634, 6.748], [1.578, 9.186, 9.792], [4.098, 6.416, 5.2], [2.759, 4.586, 13.898], [0.769, 2.7, 5.771], [1.781, 5.917, 14.192], [2.774, 8.664, 6.17], [2.64, 6.227, 7.333], [4.154, 2.926, 11.795], [5.498, 5.743, 5.833], [0.561, 4.521, 9.392], [1.29, 6.825, 5.245], [4.812, 10.078, 5.764], [4.093, 8.987, 10.573], [2.797, 3.45, 12.65], [1.474, 6.691, 10.58], [3.09, 0.849, 10.457], [6.309, 0.128, 5.959], [5.06, 5.32, 7.339], [5.379, 0.533, 11.627], [5.198, 6.532, 12.943], [3.181, 4.801, 9.287], [6.863, 2.955, 7.402], [2.055, 2.389, 6.727], [7.735, 1.699, 9.577], [1.271, 6.308, 15.732], [10.346, 6.828, 7.586], [1.585, 2.335, 8.286], [8.13, 5.674, 8.68], [8.69, 1.055, 12.07], [8.362, 8.72, 15.646], [5.253, 2.061, 9.402], [6.619, 6.899, 5.776], [8.72, 2.101, 10.852], [10.225, 2.111, 10.181], [6.476, 8.526, 11.704], [3.594, 10.123, 8.2], [2.75, 7.057, 5.939], [2.2, 2.115, 13.321], [6.066, 6.016, 10.55], [8.383, 9.753, 14.423], [6.418, 1.572, 5.199], [9.166, 7.465, 5.345], [8.358, 3.661, 11.245], [3.431, 10.082, 6.593], [10.021, 4.987, 5.834], [7.791, 7.989, 6.059], [2.642, 0.963, 6.229], [6.151, 4.342, 5.225], [6.517, 0.387, 7.544], [4.375, 7.555, 13.906], [0.159, 8.827, 11.971], [3.031, 9.883, 9.696], [4.478, 1.669, 10.81], [9.66, 3.036, 7.754], [6.403, 6.826, 11.826], [9.029, 7.041, 8.506], [10.364, 6.546, 5.975], [6.956, 3.012, 5.769], [6.589, 1.735, 8.429], [8.534, 3.008, 5.372], [9.867, 3.431, 6.18], [1.959, 4.241, 11.511], [5.118, 9.434, 11.754], [7.341, 9.453, 5.506], [6.031, 7.372, 22.794], [8.423, 9.121, 20.787], [3.223, 0.371, 22.742], [5.569, 7.439, 17.369], [5.702, 2.122, 20.983], [9.84, 0.368, 21.273], [6.03, 0.372, 22.795], [3.174, 9.123, 20.785], [8.193, 5.633, 18.611], [6.871, 2.067, 16.904], [1.609, 2.101, 17.091], [3.034, 2.12, 18.64], [0.22, 3.659, 17.48], [7.174, 9.121, 22.372], [4.432, 5.648, 17.206], [8.05, 2.061, 18.631], [4.589, 7.372, 21.268], [1.853, 4.089, 18.57], [0.448, 7.399, 17.35], [9.512, 1.98, 17.24], [4.502, 9.2, 17.252], [5.702, 5.621, 20.982], [3.173, 2.123, 20.785], [0.781, 0.368, 22.798], [3.173, 5.625, 20.786], [4.306, 2.174, 17.103], [8.471, 3.873, 22.747], [5.61, 3.755, 17.101], [1.926, 5.619, 22.373], [6.03, 3.873, 22.796], [0.451, 9.12, 20.985], [5.282, 7.38, 15.228], [7.176, 5.621, 22.373], [1.926, 2.119, 22.373], [4.359, 7.408, 19.132], [7.175, 2.121, 22.373], [0.781, 3.87, 22.801], [3.221, 3.872, 22.741], [7.053, 0.272, 18.794], [1.879, 7.142, 18.64], [8.423, 2.123, 20.788], [6.885, 5.703, 14.734], [9.634, 7.454, 19.03], [3.223, 7.372, 22.744], [9.838, 7.369, 21.273], [4.59, 3.873, 21.269], [1.588, 9.09, 17.086], [1.843, 0.377, 18.819], [7.042, 3.924, 18.647], [3.199, 5.575, 18.745], [0.451, 5.62, 20.986], [7.699, 6.393, 12.689], [9.5, 3.827, 19.148], [8.616, 7.18, 15.226], [0.45, 2.12, 20.988], [0.46, 0.334, 17.283], [4.352, 3.827, 19.144], [0.198, 3.702, 15.493], [0.782, 7.369, 22.798], [1.927, 9.118, 22.372], [9.838, 3.869, 21.274], [6.993, 5.792, 16.826], [8.472, 7.372, 22.747], [8.472, 0.37, 22.745], [4.287, 0.432, 19.164], [3.051, 9.197, 18.637], [4.59, 0.373, 21.27], [8.214, 9.146, 18.675], [5.701, 9.122, 20.982], [9.624, 0.195, 19.05], [8.423, 5.624, 20.788], [8.386, 4.482, 14.333], [8.847, 9.646, 12.511], [2.778, 7.229, 13.888], [9.141, 5.026, 12.556], [1.489, 2.338, 15.11], [7.21, 4.678, 9.893], [5.52, 0.498, 17.527], [8.572, 1.976, 14.88], [9.777, 5.567, 17.256], [9.864, 5.482, 15.197], [7.112, 8.895, 16.717], [9.536, 9.072, 16.854], [0.367, 5.764, 13.416], [1.751, 10.108, 13.405], [5.755, 4.174, 15.156], [7.053, 7.386, 18.836], [0.546, 0.595, 15.233]]}, "structure_after_r2SCAN": {"cell_angstrom": [10.5, 10.5, 28.0], "elements": "Si Si O O Si O Si O O O O O Si O O O Si O O O O Si O O Si O O O O O Si O O O O O O Si O O Si O O O Si O O O O O O Si O Si O O O Si O Si Si O Si Si Si Si Si O Si O Si O O O O Hf O Hf O O Hf O O Hf Hf Hf O Hf Hf O Hf O O O O O O O O Hf Hf O O O Hf Hf O Hf O O O O O Hf O O Hf Hf O O O Hf O O O O O Hf O O O Hf Hf O O O O Hf Hf Hf O O O O Mg O Mg Mg Mg Mg Sr O Mg O O O Sr O O O", "tags": "1110110010101001010011110011100110001110111001110010000001111010000001102221222211111211211112222121222122122211211222111121112111222122112121211111111111111111", "positions_angstrom": [[0.628, 8.046, 10.48], [1.846, 5.093, 10.141], [9.649, 7.723, 9.868], [8.092, 8.083, 7.667], [0.254, 2.985, 8.939], [4.42, 8.903, 13.102], [3.524, 4.917, 7.692], [3.116, 3.634, 6.748], [1.462, 9.182, 9.598], [4.098, 6.416, 5.2], [2.738, 4.473, 13.722], [0.769, 2.7, 5.771], [1.689, 5.746, 13.91], [2.774, 8.664, 6.17], [2.64, 6.227, 7.333], [4.228, 2.831, 11.751], [5.498, 5.743, 5.833], [0.532, 4.524, 9.374], [1.29, 6.825, 5.245], [4.812, 10.078, 5.764], [3.826, 8.914, 10.57], [2.821, 3.3, 12.527], [1.538, 6.661, 10.511], [3.051, 0.849, 10.379], [6.309, 0.128, 5.959], [5.06, 5.32, 7.339], [5.348, 0.359, 11.48], [4.699, 6.394, 12.327], [3.176, 4.752, 9.257], [6.863, 2.955, 7.402], [2.055, 2.389, 6.727], [7.772, 1.547, 9.495], [1.144, 5.988, 15.448], [10.346, 6.828, 7.586], [1.585, 2.335, 8.286], [8.13, 5.674, 8.68], [8.681, 1.049, 12.008], [8.213, 8.378, 15.263], [5.277, 2.065, 9.385], [6.619, 6.899, 5.776], [8.712, 2.047, 10.746], [10.243, 2.068, 10.154], [6.259, 8.248, 11.305], [3.594, 10.123, 8.2], [2.75, 7.057, 5.939], [2.248, 1.929, 13.129], [5.809, 5.73, 10.132], [8.21, 9.48, 14.112], [6.418, 1.572, 5.199], [9.166, 7.465, 5.345], [8.256, 3.591, 10.984], [3.431, 10.082, 6.593], [10.021, 4.987, 5.834], [7.791, 7.989, 6.059], [2.642, 0.963, 6.229], [6.151, 4.342, 5.225], [6.517, 0.387, 7.544], [4.248, 7.303, 13.562], [0.3, 8.772, 11.899], [2.914, 9.887, 9.638], [4.477, 1.578, 10.752], [9.66, 3.036, 7.754], [6.063, 6.568, 11.409], [9.029, 7.041, 8.506], [10.364, 6.546, 5.975], [6.956, 3.012, 5.769], [6.589, 1.735, 8.429], [8.534, 3.008, 5.372], [9.867, 3.431, 6.18], [1.975, 4.083, 11.388], [5.039, 9.261, 11.592], [7.341, 9.453, 5.506], [5.888, 6.974, 22.359], [8.28, 8.723, 20.352], [3.08, -0.027, 22.306], [5.434, 7.037, 16.956], [5.559, 1.724, 20.548], [9.697, -0.03, 20.837], [5.887, -0.026, 22.359], [3.031, 8.725, 20.349], [8.042, 5.248, 18.205], [6.688, 1.64, 16.524], [1.424, 1.724, 16.703], [2.882, 1.725, 18.209], [0.06, 3.296, 17.078], [7.032, 8.723, 21.936], [4.298, 5.25, 16.762], [7.903, 1.652, 18.217], [4.446, 6.974, 20.832], [1.711, 3.73, 18.13], [0.289, 7.054, 17.0], [9.335, 1.619, 16.798], [4.329, 8.782, 16.778], [5.559, 5.223, 20.547], [3.03, 1.725, 20.35], [0.638, -0.03, 22.362], [3.03, 5.227, 20.35], [4.128, 1.784, 16.655], [8.328, 3.475, 22.311], [5.45, 3.339, 16.705], [1.783, 5.221, 21.937], [5.887, 3.475, 22.361], [0.308, 8.722, 20.549], [5.233, 6.91, 14.771], [7.033, 5.223, 21.937], [1.783, 1.721, 21.937], [4.227, 7.014, 18.691], [7.032, 1.723, 21.937], [0.638, 3.472, 22.365], [3.078, 3.474, 22.305], [6.89, -0.13, 18.394], [1.747, 6.795, 18.258], [8.28, 1.725, 20.353], [6.792, 5.328, 14.377], [9.477, 7.075, 18.639], [3.08, 6.974, 22.308], [9.696, 6.971, 20.837], [4.447, 3.475, 20.833], [1.43, 8.725, 16.656], [1.69, -0.014, 18.396], [6.9, 3.525, 18.212], [3.054, 5.198, 18.305], [0.308, 5.222, 20.55], [7.274, 6.061, 12.376], [9.346, 3.436, 18.729], [8.497, 6.855, 14.814], [0.307, 1.722, 20.552], [0.283, -0.032, 16.877], [4.21, 3.439, 18.698], [0.04, 3.387, 15.106], [0.64, 6.971, 22.362], [1.784, 8.72, 21.936], [9.696, 3.471, 20.838], [6.876, 5.435, 16.445], [8.329, 6.974, 22.312], [8.329, -0.028, 22.31], [4.14, 0.033, 18.711], [2.897, 8.804, 18.194], [4.447, -0.025, 20.834], [8.041, 8.757, 18.271], [5.558, 8.724, 20.546], [9.461, -0.165, 18.626], [8.28, 5.226, 20.352], [8.343, 4.235, 13.911], [9.121, 9.696, 12.43], [2.63, 7.129, 13.711], [8.988, 4.986, 12.19], [1.252, 1.987, 14.736], [7.088, 4.494, 9.569], [5.37, 0.089, 17.086], [8.252, 1.804, 14.486], [9.629, 5.211, 16.874], [9.783, 5.183, 14.826], [6.952, 8.498, 16.32], [9.376, 8.707, 16.475], [0.299, 5.613, 13.087], [1.956, 9.762, 13.365], [5.757, 3.709, 14.756], [6.895, 7.002, 18.446], [0.382, 0.223, 14.824]]}, "run_times": ["melt and quench of 2 cells with the learned potential PET-MAD, 64 runs (160 atoms): 2,382 to 5,599 s each on 4 vCPUs (AMD EPYC, Intel Xeon).", "r²SCAN relaxation, 128 runs (160 atoms): 110 to 929 s each on 16 vCPUs (AMD EPYC, Intel Xeon).", "HSE06 single point, 4 runs (160 atoms): 426 to 671 s each on 16 vCPUs (AMD EPYC)."]}